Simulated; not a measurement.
{"step": "CH* → C* + H*", "face": "HfSi(210)", "about": "Part of a network of reactions for the thermal atomic layer deposition of HfSi on itself. The slab was cut from the crystal at rev-vdW-DF2's lattice (a = 6.878, b = 3.778, c = 5.234 Å), and is 6.0 Å thick, with its lowest 42% of atoms held and Si outermost. In rev-vdW-DF2 it had the lowest surface energy of 39 endings of 9 low-index faces that aren't polar, each in its smallest cell, at chemical potentials midway between those of the film's equilibria with its two neighbouring solids. In rev-vdW-DF2's tests of this slab with Cl, CO and an adatom, a finer k-mesh than the energies' moved an energy of adsorption by up to 0.004 eV (0.2%), a wider cell (where the site was the same) by 0.009 eV (0.5%), and more held layers by 0.07 eV (4.1%), where the percentages are of those energies' mean size.", "method": "Plane-wave PAW DFT in our DFT code. rev-vdW-DF2 made the structures and vibrations, from starts that learned potentials proposed, and r²SCAN+rVV10, optB88-vdW and RPBE are single points on those structures. optB88-vdW is close kin to rev-vdW-DF2, so their agreement shows little, and RPBE has no dispersion, so it binds large fragments too weakly. A star marks what is adsorbed. Each fragment is alone in its cell on a clean face, where a film that grows is crowded and rough. Energies are electronic, with no zero-point energy unless they say so. The slab is Hf24Si24, with its lowest 20 atoms held, in a cell of 1.07 nm² by 20 Å, with a dipole correction. Its k-mesh is 2×2 shifted for structures and 3×3 for energies, which are extrapolated from a Gaussian smearing of 0.2 eV. Each energy had a search for lower electronic states. rev-vdW-DF2's also tested for a magnet, and the other methods have spin only where it found one. Wavenumbers are with the slab held still, so by the reduced mass the stretch of a bond to one of its atoms is too low, by up to about half where that atom is much the lighter. Reactants and products are each at their lowest found, and apart, from runs that aren't among those timed here. Atoms count as bonded within 1.22 times the sum of their covalent radii plus 0.1 Å, and hollows of different stacking aren't told apart.", "search": "The learned potential PET-MAD began 18 scans and 40 guesses with the bonds half made, and refined the lowest, which it also tried at 24 other places. Another learned potential climbed from 32 copies of the lowest tops. DFT tried 4 of the lowest paths, and a lower one may exist. Moves between sites and conformers are taken to be faster than the step. One calculator jumped between all these structures, which is the likely cause of any warning on its trajectory's energy.", "known_errors": ["Against 15 barriers of small molecules on Ru, Rh, Ir and NiAl, derived from measurements (three are those of functionals that match molecular beams, one of them RPBE), the mean absolute error was 0.41 eV (46% of the mean size) in rev-vdW-DF2, 0.50 (55%) in r²SCAN+rVV10, 0.35 (39%) in optB88-vdW and 0.16 (18%) in RPBE. On average rev-vdW-DF2 put the 7 from the gas 0.56 eV (77%) too low, the 5 splittings on the surface 0.29 eV (31%) too low and the 3 recombinations 0.28 eV (22%) too high. In rev-vdW-DF2, 29 differences between them of over 0.2 eV (0.87 on average) were 58% off, and 86% had the right sign. So rev-vdW-DF2 missed our pass mark (0.2 eV and 25%, with differences under 50% off and 85% right in sign). RPBE met it. Trends between faces are barely tested. No measured case had a halogen, a precursor or a large ligand, or was on Mo or a silicide.", "A random 162 steps were searched again on PET-MAD alone, about three times as hard and from another seed. In rev-vdW-DF2 its top was over 0.1 eV lower (about 14% of a typical barrier) in 24, and that much higher in 11. Only 10 of the lower ones were converged saddles that lead to the products, and those were at most 0.5 eV lower.", "As a test of the program alone, VASP made r²SCAN+rVV10 single points on the same structures for 1099 steps of smaller fragments without spin. Its barriers differed from our DFT code's by a mean 0.004 eV (0.6% of their mean size), and by at most 0.03."], "outcome": "The top is a saddle that was converged on DFT's forces, with a negative curvature along its mode. DFT relaxations from its two sides gave the structures before and after it. Those could stop at 0.05 eV/Å, so either may be a shelf and no true minimum.", "top_above_the_reactants_eV": {"rev-vdW-DF2": 1.69, "r²SCAN+rVV10": 1.84, "optB88-vdW": 1.73, "RPBE": 1.78, "range": "0.15 eV, 9% of their mean size (0.15 eV without RPBE)"}, "reaction_energy_eV": {"rev-vdW-DF2": 0.78, "r²SCAN+rVV10": 0.95, "optB88-vdW": 0.75, "RPBE": 1.01, "range": "0.26 eV, 30% of their mean size (0.20 eV without RPBE)", "signs": "agree"}, "rates": {"about": "By transition-state theory, at kT/h over the highest in free energy of the top and the two sides, with no tunnelling, diffusion or count of equivalent paths. Where two fragments meet, a constant is per site, and is to be multiplied by both coverages. The adsorbate's atoms vibrate harmonically on a rigid slab, with imaginary modes and those under 50 cm⁻¹ raised to that, which understates the entropy of what is loosely bound.", "°C": [200, 300, 400], "forward": {"rev-vdW-DF2_zero_point_change_to_the_top_eV": -0.13, "rev-vdW-DF2_prefactor_over_the_top_at_300_°C_per_s": "7.8e+12", "log10_rate_constant_per_s": {"rev-vdW-DF2": [-3.8, -0.9, 1.2], "r²SCAN+rVV10": [-5.4, -2.1, 0.1], "optB88-vdW": [-4.2, -1.2, 0.9], "RPBE": [-4.7, -1.6, 0.6], "range": [1.6, 1.2, 1.1], "range_without_RPBE": [1.6, 1.2, 1.1]}}, "backward": {"rev-vdW-DF2_zero_point_change_to_the_top_eV": -0.05, "rev-vdW-DF2_prefactor_over_the_top_at_300_°C_per_s": "8.2e+12", "log10_rate_constant_per_s": {"rev-vdW-DF2": [3.6, 5.3, 6.5], "r²SCAN+rVV10": [3.9, 5.5, 6.7], "optB88-vdW": [3.0, 4.8, 6.0], "RPBE": [5.2, 6.6, 7.6], "range": [2.2, 1.8, 1.6], "range_without_RPBE": [0.9, 0.7, 0.7]}}}, "in_rev-vdW-DF2": {"apart": {"CH*": "C to 2 Hf and 1 Si", "C*": "C to 4 Hf and 1 Si", "H*": "H to 2 Hf"}, "along_the_path": {"before": {"eV_against_the_top_on_the_structures_mesh": -1.7, "parting_C1–H2_Å": 1.1, "bonded": "C to 2 Hf and 1 Si"}, "top": {"eV_against_the_top_on_the_structures_mesh": 0.0, "parting_C1–H2_Å": 1.79, "bonded": "C to 2 Hf and 1 Si; H to 1 Hf"}, "after": {"eV_against_the_top_on_the_structures_mesh": -0.67, "parting_C1–H2_Å": 2.84, "bonded": "C to 2 Hf and 1 Si; H to 2 Hf"}}, "at_the_top": {"bonds_to_the_slab_Å": {"C1–Si(s)": [1.89], "C1–Hf(s)": [2.12, 2.12], "H2–Hf(s)": [1.94]}, "bader_charge_e": -1.86, "bader_charges_e": {"C1": -1.63, "H2": -0.23}, "work_function_eV": {"clean": 4.4, "with_it": 4.61}, "d_band_centre_of_the_bonded_atoms_when_clean_eV": 1.43, "largest_move_of_a_slab_atom_Å": 0.19, "wavenumbers_cm-1": "1083i 420 485 529 570 1439", "structure_Å": "C1 0.00 0.00 0.65; H2 -1.11 1.40 0.86; Hf(s) -0.11 1.56 -0.79; Hf(s) -0.75 -1.71 -0.37; Si(s) 1.73 -0.56 0.13"}}, "notes_on_the_results": {"doubts": ["C* moves an atom of the slab by 0.99 Å, so it doesn't simply lie on the face as that was cut."]}, "run_times": ["a search for a fragment's poses with the learned potential PET-MAD (50 atoms): 86 s on 16 vCPUs (AMD EPYC).", "a search for a step's saddles with the learned potential PET-MAD (50 atoms): 251 s on 16 vCPUs (AMD EPYC).", "rev-vdW-DF2 search for a saddle and its ends in our DFT code, with the learned potential PET-MAD choosing the steps, 2 runs (50 atoms): 517 to 534 s each on 16 vCPUs (AMD EPYC, Intel Xeon).", "rev-vdW-DF2 relaxation of a slab in our DFT code (48 atoms): 69 s on 16 vCPUs (Intel Xeon).", "rev-vdW-DF2 single point on a slab in our DFT code, with a search for lower electronic states, 3 runs (48 to 50 atoms): 19 to 487 s each on 16 vCPUs (AMD EPYC, Intel Xeon).", "r²SCAN+rVV10 single point on a slab in our DFT code, with a search for lower electronic states, 2 runs (48 to 50 atoms): 122 to 219 s each on 16 vCPUs (AMD EPYC, Intel Xeon).", "optB88-vdW single point on a slab in our DFT code, with a search for lower electronic states, 2 runs (48 to 50 atoms): 36 to 65 s each on 16 vCPUs (Intel Xeon).", "RPBE single point on a slab in our DFT code, with a search for lower electronic states, 2 runs (48 to 50 atoms): 28 to 29 s each on 16 vCPUs (AMD EPYC).", "searches for saddles and their ends with a learned potential, and not DFT (50 atoms): 13 s on one shared H100.", "rev-vdW-DF2 force constants of an adsorbate by finite differences in our DFT code (50 atoms): 335 s on 16 vCPUs (Intel Xeon)."]}